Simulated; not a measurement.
{"formula": "C5H5Cl2Ru", "space_group": "C2/c", "property": "orbital make-up of the electronic states", "method": {"name": "r²SCAN+rVV10, with Löwdin's projections of the states", "program": "our DFT code", "known_error": "In our tests on 61 crystals, our DFT code and VASP agreed within 0.05 eV on a centre and 1 point on a share nine times in ten, but another choice of orbitals often changes a share by 10 to 60% of itself, and typically moves a centre by 0.1 eV, or by 0.3 for an early metal's d and 0.7 for a metal's p."}, "notes": ["Our DFT code projects the states on free atoms' orbitals, made orthogonal by Löwdin's method, and our own script averages over energy, so counts and shares are approximate.", "A shell's centre is the mean energy of the middle 80% of its filled states, over all its element's atoms, and its marks are the means around their 10% and 90% points. Its count includes its share of the bonds, so a formally empty shell has one too.", "Energies are from the valence-band top, and states are counted down to −12 eV, or −17 for C 2p and Cl 3p. A shell may have gaps between its marks, so its centre is a mean and needn't be a level. Weight in a distant band can pull a mark far out, and the centre too.", "The shares of the highest filled and the lowest empty state are means over any states that are degenerate with them. Those within 0.3 eV can differ, since a flatter band nearby can outweigh that state.", "The rest of the states lies in shells that aren't named, such as most elements' outer s, or in no orbital, as between the atoms. Most metals' empty p shells aren't projected on, so their neighbours' counts and shares take in part of that weight."], "caution": "The crystal's structure or ground state is in some doubt; see the notes after the results.", "values": {"filled_shells": {"Ru 4d": {"electrons_per_atom": 6.7, "centre_eV": -1.96, "lower_mark_eV": -5.0, "upper_mark_eV": -0.1}, "C 2p": {"electrons_per_atom": 3.0, "centre_eV": null, "lower_mark_eV": null, "upper_mark_eV": -2.3}, "H 1s": {"electrons_per_atom": 0.7, "centre_eV": -6.89, "lower_mark_eV": -9.5, "upper_mark_eV": -4.7}, "Cl 3p": {"electrons_per_atom": 5.4, "centre_eV": -2.87, "lower_mark_eV": -4.7, "upper_mark_eV": -0.8}}, "shares_within_0.3_eV_of_the_valence_band_top_percent": {"Ru 4d": 64, "Cl 3p": 27, "C 2p": 6, "H 1s": 1, "the rest": 2}, "shares_within_0.3_eV_of_the_conduction_band_bottom_percent": {"Ru 4d": 62, "Cl 3p": 27, "C 2p": 8, "the rest": 2}, "shares_of_the_highest_filled_state_percent": {"Ru 4d": 70, "Cl 3p": 21, "C 2p": 7, "H 1s": 1, "the rest": 2}, "shares_of_the_lowest_empty_state_percent": {"Ru 4d": 62, "Cl 3p": 26, "C 2p": 9, "the rest": 2}}, "structure": {"cell": {"a": 7.024, "b": 12.406, "c": 14.377, "beta": 99.04}, "sites": [["Ru", "8f", 0.1353, 0.035, 0.3308], ["C", "8f", 0.1057, 0.2078, 0.3557], ["C", "8f", 0.1002, 0.3799, 0.6186], ["C", "8f", 0.1229, 0.1564, 0.4452], ["C", "8f", 0.197, 0.3968, 0.5392], ["C", "8f", 0.2235, 0.3143, 0.6841], ["H", "8f", 0.014, 0.258, 0.1737], ["H", "8f", 0.0157, 0.1561, 0.4918], ["H", "8f", 0.0414, 0.4091, 0.8737], ["H", "8f", 0.1449, 0.4464, 0.479], ["H", "8f", 0.1916, 0.2839, 0.7504], ["Cl", "8f", 0.1823, 0.0387, 0.6848], ["Cl", "8f", 0.2413, 0.1328, 0.9022]], "relaxed_in": "r²SCAN+rVV10", "starting_structure": "a measured one from the Crystallography Open Database"}, "ground_state": {"method": "r²SCAN+rVV10", "program": "our DFT code", "energy_above_hull_meV_per_atom": 145, "magnetic_order": "none"}, "notes_on_the_results": {"notes": ["Part of C 2p lies far down, among the s bands, which pull its lower mark down to −10.9 eV, and can pull its centre too, which comes out at −5.81 eV, so neither is given as a value.", "The remaining notes are on the crystal's structure and ground state.", "In our tests on crystals of molecules, so narrow a gap in r²SCAN+rVV10 was typically 25 to 40% narrower than HSE06's."]}, "run_times": {"this_property": ["Our DFT code, r²SCAN+rVV10 single point with density of states (52 atoms, 48 k-points, 324-point k-mesh for the density of states): 83 s on 16 vCPUs (AMD EPYC)."]}}